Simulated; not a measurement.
{"formula": "Na2Ca3PuO6", "space_group": "C2/m", "property": "effective masses", "method": {"name": "r²SCAN without spin–orbit coupling or phonons, as the bare bands' conductivity masses, averaged over each edge's carriers at 300 K", "program": "The DFT code and BoltzTraP2 26.3.1"}, "notes": ["A carrier's mass is the harmonic mean over directions.", "The distance to the next band is the least at one k-point, among the states within 0.1 eV of the edge.", "The masses are averaged over magnetic domains.", "The moments are held in their order, which a real crystal may have lost at 300 K. Another order, even of nearly the same energy, can halve or double a heavy mass.", "In reality an actinide's 5f bands are much changed by spin–orbit coupling and by correlation, which are left out, so the figures for any edge that is made of them are only a rough guide.", "The remaining notes are on the crystal's structure and ground state.", "A partly filled 5f shell has several states in r²SCAN, and a calculation can end in one that is up to 0.1 eV per atom above the lowest, with another gap and another ranking of the magnetic orders.", "r²SCAN puts the filled 5f levels of plutonium too high and the empty ones too low, so the real gap may be much wider than r²SCAN's, as it was by 1.5 to 2 eV in our tests of three dioxides.", "r²SCAN can choose the wrong magnetic order, or give one to a crystal that really has none."], "caution": "Some of these results are doubtful; see the notes after them.", "values": {"electron_mass_mₑ": 22, "electron_masses_by_direction_mₑ": {"at 12° from [101]": 12, "along b": 35, "at 11° from [10−1]": 49}, "electron_density_of_states_mass_mₑ": 14, "effective_density_of_conduction_states_at_300_K_per_cm3": 1.4e+21, "distance_to_the_next_conduction_band_of_its_spin_eV": 0.53, "hole_mass_mₑ": 15, "hole_masses_by_direction_mₑ": {"at 13° from [101]": 8.4, "at 13° from [10−1]": 23, "along b": 25}, "hole_density_of_states_mass_mₑ": 8.8, "effective_density_of_valence_states_at_300_K_per_cm3": 6.6e+20, "distance_to_the_next_valence_band_of_its_spin_eV": 0.11}, "structure": {"cell": {"a": 5.87, "b": 10.125, "c": 5.851, "beta": 109.44}, "sites": [["Na", "4g", 0, 0.1658, 0], ["Ca", "2c", 0, 0, 0.5], ["Ca", "4h", 0, 0.327, 0.5], ["Pu", "2b", 0, 0.5, 0], ["O", "4i", 0.28, 0, 0.2483], ["O", "8j", 0.2394, 0.346, 0.2553]], "relaxed_in": "r²SCAN", "starting_structure": "a calculated one from the Alexandria database"}, "ground_state": {"method": "r²SCAN", "program": "dft", "energy_above_hull_meV_per_atom": 1, "magnetic_order": "antiferromagnetic", "kind_of_order_is_decided_in_this_method": false}, "notes_on_the_results": {"notes": ["The gap of these bands, 1.23 eV, is well under HSE06's, 3.47, so their edges may be other states than the real ones, or have other shapes.", "The magnetic cell is twice as large as the crystal's primitive cell. That folds the bands, so the next band can be the same one, brought from another wavevector.", "The remaining notes are on the crystal's structure and ground state.", "The ground state's moments on plutonium are the spins alone, without the orbital moments that spin–orbit coupling brings. The real moments on plutonium, and their order, may be quite different, or they may vanish.", "The magnetic order is undecided, since the lowest states are too close to rank with confidence.", "The gap depends on the order: in r²SCAN and on the same k-points, another state, with a net moment of 4.0 μB per formula unit, has a gap that is 0.10 eV narrower."], "on_the_method": {"known_error": "We have no test on magnets or on bands as narrow as its electrons' and holes', whose masses depend strongly on the functional, and whose real carriers often hop as small polarons."}}, "run_times": {"this_property": ["r²SCAN single point with band energies, 4 runs (24 atoms, 144 k-points, spin-polarised): from 1.9 min (bands at 76 k-points) to 6.6 min (bands at 320 k-points) on 16 vCPUs, summing to 19 min.", "BoltzTraP2, band interpolation and Boltzmann transport (24 atoms, 8 bands, 293 irreducible k-points): 4 s on 4 vCPUs (AMD EPYC).", "Together these used 5.1 vCPU-hours."]}}